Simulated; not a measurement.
{"formula": "CaGdPt2", "space_group": "P4/mmm", "property": "Mössbauer parameters", "of": {"nucleus": "155Gd"}, "method": {"name": "r²SCAN", "program": "dft", "known_error": "In our tests its isomer shifts missed 17 measured ones by 0.02 mm/s on average, of a range of 0.7."}, "notes": ["The parameters are for atoms at rest. Velocities are for the γ ray of 86.5 keV. The coupling is eQVzz, for the ground level's tabulated quadrupole moment Q of +1270 mb (Stone, IAEA, INDC(NDS)-0833, 2021).", "The isomer shift is against a source in SmPd₃, from the density at the nucleus by a straight line that is fitted to the measured shifts of 17 sites. Thirteen of those sites are in closely related silicides, and none is in an oxide. In our tests on three metals, Vzz was 0.4 to 1.6 times the measured one.", "Spin–orbit coupling is left out, which can move the gradients at and beside Gd and Pt. In our tests it moved some heavy elements' by next to nothing, and Bi's in Bi₂Se₃ by over half.", "The gradients are those of the magnetic state, whose order, uneven filling of the orbitals or slight distortion can give a site a gradient or an asymmetry that the structure's symmetry forbids.", "The remaining notes are on the crystal's structure and ground state.", "r²SCAN can choose the wrong magnetic order in a metal."], "caution": "The crystal's structure or ground state is in some doubt; see the notes after the results.", "values": {"sites": {"Gd": {"isomer_shift_mm_per_s": 0.17, "quadrupole_coupling_mm_per_s": 1.2, "Vzz_1e21_V_per_m2": 2.72, "asymmetry": 0, "Vzz_axis": "along c"}}}, "structure": {"cell": {"a": 3.499, "c": 7.014}, "sites": [["Ca", "1a", 0, 0, 0], ["Gd", "1b", 0, 0, 0.5], ["Pt", "2h", 0.5, 0.5, 0.2657]], "relaxed_in": "r²SCAN", "starting_structure": "a calculated one from the Alexandria database"}, "ground_state": {"method": "r²SCAN", "program": "dft", "energy_above_hull_meV_per_atom": 33, "magnetic_order": "antiferromagnetic", "kind_of_order_is_decided_in_this_method": false}, "notes_on_the_results": {"notes": ["No hyperfine field is given, since in our tests at Eu and Gd its contact part was 3 to 8 times the whole measured field.", "The remaining notes are on the crystal's structure and ground state.", "The crystal lies 33 meV per atom above another structure of this formula, one built by analogy with a form of GdLuPt₂, in space group Pmn2_1.", "The magnetic order is undecided, since the lowest states are too close to rank with confidence."]}, "run_times": {"this_property": ["r²SCAN single point with electric field gradients, 2 runs (16 atoms, spin-polarised): 58 s (256 k-points) and 2.0 min (676 k-points) on 16 vCPUs (Intel Xeon)."]}}